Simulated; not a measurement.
{"formula": "Ba2Zn4InSi3", "space_group": "P-4m2", "property": "orbital make-up of the electronic states", "method": {"name": "r²SCAN, with Löwdin's projections of the states", "program": "our DFT code", "known_error": "In our tests on 61 crystals, our DFT code and VASP agreed within 0.05 eV on a centre and 1 point on a share nine times in ten, but another choice of orbitals often changes a share by 10 to 60% of itself, and typically moves a centre by 0.1 eV, or by 0.3 for an early metal's d and 0.7 for a metal's p."}, "notes": ["Our DFT code projects the states on free atoms' orbitals, made orthogonal by Löwdin's method, and our own script averages over energy, so counts and shares are approximate.", "A shell's centre is the mean energy of the middle 80% of its filled states, over all its element's atoms, and its marks are the means around their 10% and 90% points. Its count includes its share of the bonds, so a formally empty shell has one too.", "In our tests against measurement (in arXiv:1505.05245 and arXiv:2007.11150), r²SCAN put the d states of Zn and Cd 1.6 to 3.2 eV too high.", "Energies are from the Fermi level, and states are counted down to −17 eV. A shell may have gaps between its marks, so its centre is a mean and needn't be a level. Weight in a distant band can pull a mark far out, and the centre too.", "Densities of states are of both spins, and are converged to about 5%, except beside narrow peaks and in dips. Those at the Fermi level are averaged over about 0.1 eV, so beside a steep edge they take in its tail.", "The rest of the states lies in shells that aren't named, such as most elements' outer s, or in no orbital, as between the atoms. Most metals' empty p shells aren't projected on, so their neighbours' counts and shares take in part of that weight.", "The empty d shell of Ba is projected on for the shares, and not for the counts.", "The d shell of Ba is wide enough to take in part of the neighbours' states, so its weight at the Fermi level can be too high.", "These states are calculated without spin–orbit coupling, which would split Ba 5p and In 5p."], "structure": {"cell": {"a": 4.463, "c": 10.848}, "sites": [["Ba", "2g", 0, 0.5, 0.2368], ["Zn", "1a", 0, 0, 0], ["Zn", "1b", 0.5, 0.5, 0], ["Zn", "2g", 0, 0.5, 0.6436], ["In", "1c", 0.5, 0.5, 0.5], ["Si", "1d", 0, 0, 0.5], ["Si", "2g", 0, 0.5, 0.8759]], "relaxed_in": "r²SCAN", "starting_structure": "a calculated one from the Alexandria database"}, "values": {"filled_shells": {"Ba 5p": {"electrons_per_atom": 6.0, "centre_eV": -13.38, "lower_mark_eV": -13.6, "upper_mark_eV": -12.2}, "Zn 3d": {"electrons_per_atom": 10.0, "centre_eV": -7.48, "lower_mark_eV": -7.8, "upper_mark_eV": -7.2}, "In 5s": {"electrons_per_atom": 1.5, "centre_eV": -5.41, "lower_mark_eV": -8.9, "upper_mark_eV": -1.6}, "In 5p": {"electrons_per_atom": 2.7, "centre_eV": -2.91, "lower_mark_eV": -8.7, "upper_mark_eV": -0.5}, "Si 3p": {"electrons_per_atom": 3.9, "centre_eV": -2.46, "lower_mark_eV": -6.1, "upper_mark_eV": -0.7}}, "states_at_the_fermi_level_per_eV_per_atom": 0.21, "mean_states_per_eV_per_atom_in_ranges_from_the_fermi_level": {"−1.5 to 0 eV": 0.42, "−0.3 to 0 eV": 0.27, "0 to 0.3 eV": 0.22, "0 to 1.5 eV": 0.22}, "shares_at_the_fermi_level_percent": {"Si 3p": 40, "Ba 5d": 23, "In 5p": 15, "In 5s": 3, "Zn 3d": 2, "the rest": 17}, "states_at_the_fermi_level_per_eV_per_atom_of_its_element": {"Ba 5d": 0.25, "Zn 3d": 0.01, "In 5s": 0.066, "In 5p": 0.31, "Si 3p": 0.29}}, "ground_state": {"method": "r²SCAN", "program": "our DFT code", "energy_above_hull_meV_per_atom": 42, "magnetic_order": "none"}, "notes_on_the_results": {"notes": ["Within 1.5 eV of the Fermi level the density of states, per eV and atom and averaged over about 0.1 eV, is highest (0.61) at the lower end of that range. Within 1.5 eV of the Fermi level it is lowest (0.096) at +0.55 eV."]}, "run_times": {"this_property": ["Our DFT code, r²SCAN single point with density of states, 2 runs (10 atoms, 256 k-points, 1,350-point k-mesh for the density of states): 28 to 32 s each on 16 vCPUs (AMD EPYC).", "Of these, the runs added for the analysis of the shells (methods run: r²SCAN) used 8.5 vCPU-minutes.", "Of these, the runs added for the analysis of the Fermi level (methods run: r²SCAN) used 7.5 vCPU-minutes.", "A calculation may also rest on runs that weren't added for it."]}}